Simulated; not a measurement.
{"formula": "MgO", "space_group": "Fm-3m", "property": "the optical frequencies, with the atoms that move in each", "method": {"name": "lattice dynamics at Γ, starting from the crystal as relaxed in LDA", "program": "our DFT code", "run_in": "LDA", "as_run": ["Our DFT code calculated the vibrations at Γ by perturbation theory in LDA, for the relaxed crystal."], "in_general": "The harmonic frequencies at the zone centre of the primitive cell are calculated in the ground state's own method and magnetic order, for a metal or an insulator. They leave out the longitudinal shift, anharmonicity and the rest of the zone, so they can't show that a crystal is stable. Against 15 or more crystals' measurements, r²SCAN's and HSE06's highest frequency was typically 2 or 3% off, more if soft. Our DFT code gives the force constants, or VASP the forces on displaced atoms, from which our own scripts take them. The scripts impose the crystal's symmetry and the acoustic sum rule, and find the modes."}, "notes": ["Our DFT code calculated the vibrations at Γ by perturbation theory in LDA, for the relaxed crystal."], "structure": {"cell": {"a": 4.16}, "sites": [["Mg", "4a", 0, 0, 0], ["O", "4b", 0.5, 0.5, 0.5]], "relaxed_in": "LDA", "starting_structure": "a measured one from the Crystallography Open Database"}, "values": {"lowest_optical_vibration_at_Γ_in_cm⁻¹": 408, "highest_vibration_at_Γ_without_the_longitudinal_shift_in_cm⁻¹": 408}, "notes_on_the_results": {"notes": ["Optical vibrations at Γ in cm⁻¹: 408 (×3). Its kinetic energy is 60% O and 40% Mg. In a polar crystal these are the transverse frequencies.", "Each element's frequency in cm⁻¹, if one of its atoms moved in every primitive cell, all in step, with the other atoms held, as a root mean square over sites and directions: Mg 257 and O 317. That leaves out the forces between an atom and its own copies, the nearest 2.9 Å away, so an atom that moved alone could be far faster. The root mean square of all the frequencies at Γ, with the three acoustic ones as zero, is 288 cm⁻¹."]}, "run_times": {"this_calculation": ["Our DFT code, LDA DFPT Γ-point phonons with their ground state (2 atoms, 8×8×8 k-mesh): 2 s on 4 vCPUs (Intel Xeon)."]}}